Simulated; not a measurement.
{"formula": "Cs2RbRuCl6", "space_group": "Fm-3m", "property": "band gap", "method": {"name": "HSE06, without phonons or spin–orbit coupling", "program": "dft", "known_error": "In our one test on a magnet of a 4d or 5d metal HSE06's gap was about 2 eV wider than the measured one, and in 44 magnetic insulators of 3d metals it missed by 0.7 eV on average."}, "notes": ["The least direct gap is taken within one spin.", "An atomic sphere holds only a third to three quarters of a 4d or 5d ion's spin.", "The remaining notes are on the crystal's structure and ground state.", "r²SCAN+rVV10 can choose the wrong magnetic order, or give one to a crystal that really has none."], "caution": "The crystal's structure or ground state is in some doubt; see the notes after the results.", "structure": {"cell": {"a": 10.765}, "sites": [["Cs", "8c", 0.25, 0.25, 0.25], ["Rb", "4a", 0, 0, 0], ["Ru", "4b", 0.5, 0.5, 0.5], ["Cl", "24e", 0.2805, 0, 0]], "relaxed_in": "r²SCAN+rVV10", "starting_structure": "a calculated one from the Alexandria database"}, "values": {"band_gap_eV": 2.07, "gap_type": "indirect", "valence_top_at": "X", "conduction_bottom_at": "Γ", "least_direct_gap_eV": 2.21, "least_direct_gap_at": "X", "sizes_of_the_largest_moments_within_atomic_spheres_μB": {"Ru": 0.76}}, "ground_state": {"method": "r²SCAN+rVV10", "program": "dft", "energy_above_hull_meV_per_atom": 27, "band_gap_eV": 0.56, "magnetic_order": "ferromagnetic", "kind_of_order_is_decided_in_this_method": false}, "notes_on_the_results": {"notes": ["Both edges belong to the minority spin.", "The remaining notes are on the crystal's structure and ground state.", "The magnetic order is undecided, since the lowest states are too close to rank with confidence.", "The gap depends on the order: in r²SCAN+rVV10 and on the same k-points, another state, with opposed spins and no net moment, has a gap that is 0.09 eV wider.", "A distortion to a lower symmetry strains the crystal by up to 0.2% and shifts atoms by up to 0.01 Å, which is averaged out in the structure that is given.", "The ground state leaves out spin–orbit coupling, which is strong on Ru, and can change or remove the moments, and with them the order and any gap."]}, "run_times": {"this_property": ["HSE06 single point with band energies (10 atoms, 3×3×3 k-mesh, bands at 6 k-points, spin-polarised): 59 s on 16 vCPUs (Intel Xeon)."]}}